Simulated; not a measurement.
{"formula": "Ba3EuI8", "space_group": "I4/mmm", "property": "refractive index and optical absorption", "method": {"name": "r²SCAN+rVV10 by independent particles, moved to HSE06's gap, without excitons, local fields, phonons or spin–orbit coupling", "program": "dft", "known_error": "We have no test on magnets, and in our tests on 54 other crystals with direct gaps over 1.2 eV, it missed the refractive index measured below the gap by 3% on average."}, "notes": ["Spin–orbit coupling, which is left out, narrows the band gap by an estimated 0.27 eV, and may move the onsets by as much.", "The onsets share the error of HSE06's gap. In our tests on three rock-salt chalcogenides of divalent europium, HSE06's gap was 1 to 1.5 eV narrower than the measured one, and we have no test on its other compounds.", "Coordinates of k are in the reciprocal axes of the conventional cell.", "The remaining notes are on the crystal's structure and ground state.", "r²SCAN can make the volume of a compound of divalent Eu 5% too small.", "r²SCAN puts europium's filled 4f states too high, so the real gap may be much wider than r²SCAN's.", "With spin–orbit coupling a gap in r²SCAN+rVV10 is usually too narrow, so it needn't be nearer the real one than the gap without.", "r²SCAN+rVV10 can choose the wrong magnetic order, or give one to a crystal that really has none."], "caution": "Some of these results are doubtful; see the notes after them.", "structure": {"cell": {"a": 8.161, "c": 16.313}, "sites": [["Ba", "2a", 0, 0, 0], ["Ba", "4d", 0, 0.5, 0.25], ["Eu", "2b", 0, 0, 0.5], ["I", "16m", 0.2449, 0.2449, 0.3774]], "relaxed_in": "r²SCAN+rVV10", "starting_structure": "a calculated one from the Alexandria database"}, "values": {"refractive_index_at_long_wavelengths": 1.85, "electronic_permittivity": 3.43, "refractive_index_at_589_nm": 1.89, "birefringence_at_long_wavelengths": 0.0, "birefringence_at_589_nm": 0.0, "abbe_number": 33, "onset_of_direct_absorption_at_1_per_μm_eV": 4.18, "onset_above_band_gap_eV": 0.72, "onset_of_direct_absorption_at_10_per_μm_eV": 6.58, "direct_absorption_at_589_nm_per_μm": 0, "efficiency_of_an_ideal_solar_cell_0.5_μm_thick_by_direct_absorption_percent": 0.1}, "ground_state": {"method": "r²SCAN+rVV10", "program": "dft", "energy_above_hull_meV_per_atom": 48, "magnetic_order": "ferromagnetic", "kind_of_order_is_decided_in_this_method": false}, "notes_on_the_results": {"notes": ["Every transition is moved up by 2.07 eV, which makes the least direct gap 3.50 eV, as in HSE06. The band gap in HSE06 is 3.46 eV, and without phonons nothing is absorbed between the two.", "The transition across r²SCAN+rVV10's least direct gap, at the zone-boundary point k = (0, 0, 1), is forbidden or nearly so: its Kane energy 2|p|²/m is under 0.01 eV. No transition at that point up to 3.0 eV higher has a mean Kane energy of 1 eV.", "Direct absorption that is under 1 per μm, but can still matter in a thick piece, begins at the least direct gap of 3.50 eV.", "The polarisations' onsets lie close together: their spread, from where one reaches 1 per μm to where all do, is 0.02 eV.", "Up to 10 eV, the mean ε₂, smoothed by 0.1 eV, has peaks of 0.40 at 4.4 eV, 0.32 at 5.3 eV and 9.1 at 7.9 eV.", "The shift exceeds the gap that it corrects, so the strength of the absorption near the edge is uncertain. Where that absorption is strong, the index is uncertain too, even at long wavelengths. In a magnet one shift for all transitions is crude, and those within an ion's own shell, which colour many such crystals, are missing. If p, d or f levels of I form a band edge, spin–orbit coupling mixes them, which can brighten a weak or forbidden transition, though not one that parity forbids. r²SCAN+rVV10 misplaces the f levels of Eu, so the transitions from or to them are unreliable.", "The remaining notes are on the crystal's structure and ground state.", "The magnetic order is undecided, since the lowest states are too close to rank with confidence. The spins lie 8.2 Å or more apart and hardly couple, so they would be paramagnetic at all but the lowest temperatures.", "The gap depends on the order: in r²SCAN+rVV10 and on the same k-points, another state, with opposed spins and no net moment, has a gap that is 0.10 eV wider."]}, "run_times": {"this_property": ["HSE06 single point with band energies (12 atoms, 16 k-points, bands at 2 k-points, spin-polarised): 84 s on 16 vCPUs (Intel Xeon).", "r²SCAN+rVV10 single point with independent-particle optics (12 atoms, 128 k-points, 211 bands, k·p interpolation between the k-points, spin-polarised): 1.9 min on 16 vCPUs (Intel Xeon).", "r²SCAN+rVV10 single point with independent-particle optics (12 atoms, 128 k-points, 1 k-point for the optics, 50 empty bands, spin-polarised): 97 s on 16 vCPUs (Intel Xeon).", "Together these used 78 vCPU-minutes."]}}